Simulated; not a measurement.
{"formula": "Hf2Ni3Rh3", "space_group": "Pmmm", "property": "surface energy and work function", "of": {"face": "(0 0 1)", "terminations": ["HfNi, with NiRh at 1.85 Å beneath it as cut", "2 Rh, with HfNi at 1.90 Å beneath it as cut"]}, "method": {"name": "r²SCAN on a slab", "program": "dft", "known_error": "In our r²SCAN tests on four faces of Fe and Ni, work functions were 0.25 to 1.0 eV too low, and Fe's mean surface energy matched measurement; other magnets' are untested."}, "notes": ["The slab was started in the crystal's magnetic order, and no other was tried at the face.", "The surface stress is rough: in our test on one face of a metal, it went from 0.8 to 1.9 N/m with the mesh and the thickness.", "The moments are sizes, for each element's outermost atoms, however deep those lie. Each is within a sphere whose radius is about 0.4 of its atom's shortest bond, so a change in that bond at the face changes the value by that alone.", "The cut breaks 26.8 Hf–Rh (2.69 to 2.70 Å) and 26.8 Ni–Rh (2.71 to 2.72 Å) bonds per nm², for the two new faces together.", "The slab's two sides differ, so its energy and stress are their means, and any pair of numbers is in the order of the terminations.", "The slab is bare and stoichiometric. A learned potential (PET-OMat) chose its cut and starting positions, from which r²SCAN relaxed it, with its middle held. A reconstruction may have been missed, and no other thickness was tried.", "The values leave out spin–orbit coupling.", "The remaining notes are on the crystal's structure and ground state.", "r²SCAN can give a metal moments that are too large, or that the real one lacks, and can choose the wrong order."], "values": {"mean_surface_energy_J_per_m2": 2.63, "work_function_eV": [4.09, 4.62], "mean_tensile_surface_stress_averaged_over_directions_N_per_m": 2.7, "outer_atoms_move_out_from_slab_middle_A": [{"Hf": -0.06, "Ni": -0.17}, {"Rh": -0.07}], "moment_within_spheres_of_topmost_atoms_μB": [{"Ni": 0.05}, {"Ni": 0.66}], "their_moment_within_spheres_in_the_crystal_μB": [{"Ni": 0.55}, {"Ni": 0.55}]}, "structure": {"cell": {"a": 3.839, "b": 3.883, "c": 7.484}, "sites": [["Hf", "2q", 0, 0, 0.2489], ["Ni", "1e", 0, 0.5, 0], ["Ni", "2t", 0.5, 0.5, 0.2446], ["Rh", "1b", 0.5, 0, 0], ["Rh", "1d", 0.5, 0, 0.5], ["Rh", "1g", 0, 0.5, 0.5]], "relaxed_in": "r²SCAN", "starting_structure": "a calculated one, made by putting other elements into a structure from the Materials Project or the Crystallography Open Database and relaxing it with the learned potential PET-OMat", "slab": {"atoms": 16, "thickness_A": 15.0, "surface_cell": {"a": 3.84, "b": 3.88, "gamma": 90.0}}}, "ground_state": {"method": "r²SCAN", "program": "dft", "energy_above_hull_meV_per_atom": 0, "magnetic_order": "ferromagnetic"}, "notes_on_the_results": {"notes": ["Another cut of this face gives 2.57 J/m², as the mean of its two sides."]}, "run_times": {"this_property": ["The learned potential PET-OMat, first guess at the structure, which DFT may not use (8 atoms): 11 s on 4 vCPUs (AMD EPYC).", "The learned potential PET-OMat, screening and relaxations of candidate slabs, 3 runs (at most 96 atoms): from 16 s (1 face) to 77 s (12 faces) on 16 vCPUs, summing to 2.1 min.", "r²SCAN relaxation in a fixed cell, 4 runs (spin-polarised, cell with vacuum): from 58 s (16 atoms, 100 k-points, 4 steps) to 95 s (40 atoms, 28 k-points, 4 steps) on 16 vCPUs, summing to 5.1 min.", "r²SCAN single point, 7 runs (spin-polarised): from 21 s (8 atoms, 1,890 k-points) to 4.8 min (40 atoms, 60 k-points, cell with vacuum) on 16 vCPUs, summing to 10 min.", "Together these used 4.6 vCPU-hours.", "These runs were for 4 cuts of its faces together."]}}